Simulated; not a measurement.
{"formula": "AgRh2F12", "space_group": "P-1", "property": "lattice thermal conductivity", "of": {"temperature_K": 600}, "method": {"name": "the phonons' Boltzmann equation with three-phonon, four-phonon and isotope scattering but none by electrons or spins, and wave-like tunnelling between branches, on forces from r²SCAN+rVV10", "program": "The DFT code, phono3py 4.13 and FourPhonon 1.3, with our own scripts for the force constants", "known_error": "In our tests near 300 K, some in PBEsol, crystals that were too anharmonic for this method or had imaginary modes came out at 0.3 to 4 times the measured value."}, "notes": ["The crystal is taken as perfectly ordered, and any mixing of its elements on one kind of site, as in a solid solution, would usually lower the conductivity, and greatly if their masses differ widely.", "The forces are those of the ferromagnetic state that was calculated, at 0 K. Heat that the spins carry is left out, and so is their scattering of phonons. That scattering would lower the lattice's part, above all where the spins are disordered. In r²SCAN+rVV10 the crystal has no gap, or one of under 0.1 eV. Heat that electrons carry, which is most of a good metal's, is left out, and so is their scattering of phonons. In our test, InAs, InSb and black phosphorus, whose calculated gaps are under 0.1 eV, came within 13% of their measured conductivities. Cu, TiC and θ-TaN came within 15% of the lattice's part in published calculations that have that scattering, but W was 4 times as high. Al was about 2 to 3.5 times as high as published even without it. TiN, HfN, TaC and NbC, which were checked for their high values, were 4 to 9 times as high as published lattice parts.", "An element's sites are numbered in the order in which the structure lists them.", "The supercells' electrons are smeared by 0.2 eV, which weakens any anomaly that comes from the Fermi surface.", "Wavevectors q are in the reciprocal axes of the conventional cell.", "The remaining notes are on the crystal's structure and ground state.", "Without a U, r²SCAN+rVV10 can turn an insulating oxide or halide with moments into a metal.", "r²SCAN+rVV10 can give a metal moments that are too large, or that the real one lacks, and can choose the wrong order."], "caution": "Some of these results are doubtful; see the notes after them.", "structure": {"cell": {"a": 4.954, "b": 5.535, "c": 8.475, "alpha": 75.91, "beta": 90.57, "gamma": 61.66}, "sites": [["Ag", "1a", 0, 0, 0], ["Rh", "2i", 0.25, 0.5137, 0.7363], ["F", "2i", 0.1741, 0.2596, 0.2906], ["F", "2i", 0.2126, 0.2773, 0.6296], ["F", "2i", 0.2419, 0.2822, 0.9366], ["F", "2i", 0.2824, 0.7433, 0.5533], ["F", "2i", 0.3083, 0.7359, 0.8617], ["F", "2i", 0.3075, 0.734, 0.2278]], "relaxed_in": "r²SCAN+rVV10", "starting_structure": "a guess, made by putting other elements into another crystal's structure, and relaxing or resizing it with learned potentials"}, "values": {"conductivity_W_per_m_K": null}, "ground_state": {"method": "r²SCAN+rVV10", "program": "dft", "energy_above_hull_meV_per_atom": 0, "magnetic_order": "ferromagnetic", "kind_of_order_is_decided_in_this_method": false}, "notes_on_the_results": {"notes": ["The conductivity isn't settled, since at 600 K the calculated widths of its phonons are on average 16.7% of their frequencies, counting none as over 100%, and we trust this perturbation theory only up to 8%. Without four-phonon scattering, whose calculated rates are unsure once they are so high, the mean width would be 6.6%. The fitted force constants give no imaginary phonon.", "Much of the heat would pass by tunnelling between modes, which this method overestimates in a crystal of weakly bound layers, chains or molecules. The solution itself came to 0.65 W/(m K), as a mean over directions. That and the figures below may be far off, and count as no values. In our tests, crystals that were too anharmonic mostly came out at 0.4 to 0.9 times their measured conductivities, but CuI at 4 times. The force constants were fitted to the forces in 140 randomly displaced supercells, without the long-range forces of Born charges, which need a gap.", "By direction, the solution came to 0.59 W/(m K) along a, 0.66 along b and 0.64 along c, and its principal values are 0.56, 0.64 and 0.76. The lowest lies 29° from a. The lowest isn't settled, since much of it is tunnelling between modes, which this method overestimates across weakly bound layers or chains.", "The heat capacity is 2.99 MJ/(m³ K). In displacements as large as classical thermal motion's, the cubic forces are 26% of the harmonic ones. The strongest bonds set that figure, which says little of a loosely held atom. Over all the modes, most of which carry little heat, the phonons' widths are on average 16.7% of their frequencies, and would be 6.6% without four-phonon scattering. Four-phonon collisions make 37% of the scattering of those that carry the heat.", "Half of the heat is carried by phonons below 32 cm⁻¹, and nine tenths below 168, in a spectrum that reaches 705 and whose widest gap runs from 357 to 450. Half is carried by free paths of over 1.6 nm, in modes that hold 1.0% of the heat capacity. Half is carried by phonons that are faster than 1.5 km/s, and half by those that live longer than 1.0 ps. These medians follow whichever modes still carry the heat, so more scattering can raise them.", "By frequency, in steps of 50 cm⁻¹ from zero, the shares of the heat are 73, 10, 4, 3, 3 and 2%, with 4% above 300. By branch, counted from the lowest at each wavevector, the first 6 carry 27, 27, 20, 5, 1 and 1%, and the other 39 together 19%.", "These are the 8 modes with the largest shares of the heat on this mesh of 495 wavevectors, each with its number of equivalent wavevectors, its frequency, speed and lifetime, and their joint share: branch 3 at q = (0, 0, 1/5), ×2, 25 cm⁻¹, 3.0 km/s, 2.9 ps, 2.4%; branch 2 at q = (1/11, 1/11, 0), ×2, 10 cm⁻¹, 2.0 km/s, 7.5 ps, 2.2%; branch 2 at q = (1/11, −2/99, 0), ×2, 15 cm⁻¹, 2.2 km/s, 5.2 ps, 2.1%; branch 3 at q = (0, 1/9, 0), ×2, 23 cm⁻¹, 2.9 km/s, 3.1 ps, 2.0%; branch 2 at q = (0, 1/9, 1/5), ×2, 17 cm⁻¹, 1.8 km/s, 5.9 ps, 1.6%; branch 1 at q = (0, 1/9, 0), ×2, 11 cm⁻¹, 1.9 km/s, 5.5 ps, 1.5%; branch 3 at q = (0, 1/9, 1/5), ×2, 31 cm⁻¹, 2.9 km/s, 2.0 ps, 1.5%; branch 3 at q = (1/11, −2/99, 0), ×2, 22 cm⁻¹, 2.8 km/s, 2.3 ps, 1.4%. The modes nearest Γ also stand for the longer waves that the mesh misses, so their shares, and those of the lowest frequencies, depend on the mesh. The four-phonon rates are sampled at random, so the lifetime and share of a mode that is scattered mostly that way can be far off.", "It would be 27% higher without four-phonon scattering, the same with one isotope of each element, and the same by relaxation times. Tunnelling between modes gives 72% of it, or 0.47 W/(m K), which is left out of the shares of the heat above. Our own correction for the longest sound waves, which phono3py's mesh samples poorly, gives 4% of the conductivity. In grains of 100 nm, whose walls scatter every phonon, it is 0.65 W/(m K), or 100% as much. That includes 0.47 W/(m K) of tunnelling, which was calculated again with the walls' scattering added to the modes' widths. Of the heat in those grains, tunnelling aside, half is carried below 33 cm⁻¹ and nine tenths below 173, and the lowest three branches carry 73%. Tunnelling isn't calculated again for the mean values without four-phonon scattering and with one isotope of each element, but is held at 0.47 W/(m K).", "By the fitted force constants, the lowest optical mode at Γ is 52 cm⁻¹, with 55% of its kinetic energy on F (13% on F2 and 13% on F4) and 45% on Rh; and the lowest mode of the waves that double the cell, at q = (0, 0, 1/2), is 19 cm⁻¹, moving the atoms mostly along b, with 41% of its kinetic energy on F, 35% on Rh and 24% on Ag. Under 40 cm⁻¹ the fit can be off by tens of cm⁻¹, and can hide a weak instability. A mode can be low because its atoms are heavy, so these shares needn't show which atom is held most loosely.", "At 600 K its phonons are strongly damped. Heat then also shifts their frequencies, which is left out, and can change the value by a third or more.", "A separate calculation of its harmonic spectrum, by frozen waves, found no imaginary mode at its own wavevectors.", "The remaining notes are on the crystal's structure and ground state.", "The magnetic order is undecided, since the lowest states are too close to rank with confidence.", "The ground state leaves out spin–orbit coupling, which is strong on Rh, and can change or remove the moments, and with them the order and any gap."]}, "run_times": {"this_property": ["Drawing of randomly displaced supercells: 3 s on 4 vCPUs (AMD EPYC).", "r²SCAN+rVV10 single point, 146 runs (spin-polarised): from 31 s (45 atoms, 30 k-points) to 3.6 min (75 atoms, 30 k-points) on 16 vCPUs, summing to 3.3 h.", "phono3py and FourPhonon, phonon Boltzmann transport with three-phonon scattering and randomly sampled four-phonon processes, after a fit of force constants to given forces (15 atoms, 495 three-phonon q-points): 10 min on 16 vCPUs (AMD EPYC).", "Together these used 56 vCPU-hours."]}}